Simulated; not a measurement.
{"formula": "Mn3Rh3Se8", "space_group": "R-3m", "property": "electric field gradients and quadrupole couplings", "method": {"name": "r²SCAN", "program": "dft", "known_error": "In our tests on 74 crystals, none a known magnet or with a U, 83 quadrupole couplings lay typically 10% from the measured ones, but small ones can be far off, and in four salts with nearly degenerate d orbitals Fe's Mössbauer splittings were mostly 1.6 to 3 times too large."}, "notes": ["The gradients are for atoms at rest. Vzz is the tensor's principal value of largest size. A coupling is the size of eQVzz/h, for the isotope's tabulated quadrupole moment Q (Stone, IAEA, INDC(NDS)-0833, 2021). A site's number counts its element's sites in the structure's order.", "The remaining notes are on the crystal's structure and ground state.", "A non-collinear magnetic order, of which none was calculated, may be lower.", "Without a U, r²SCAN can turn an insulating sulfide or selenide with moments into a metal, as r²SCAN did GaV₄S₈ in our tests, though most such metals had no gap in HSE06 either.", "r²SCAN can give a metal moments that are too large, or that the real one lacks, and can choose the wrong order."], "caution": "Some of these results are doubtful; see the notes after them.", "structure": {"cell": {"a": 7.513, "c": 18.077}, "sites": [["Mn", "3a", 0, 0, 0], ["Mn", "6c", 0, 0, 0.3777], ["Rh", "9d", 0.5, 0, 0.5], ["Se", "6c", 0, 0, 0.2369], ["Se", "18h", 0.1525, 0.8475, 0.0899]], "relaxed_in": "r²SCAN", "starting_structure": "a calculated one from the Alexandria database"}, "values": {"sites": {"Mn1": {"Vzz_1e21_V_per_m2": -0.7, "asymmetry": 0.0, "Vzz_axis": "along c", "isotope": "55Mn", "quadrupole_coupling_size_MHz": 5.58, "highest_NQR_line_MHz": 1.67}, "Mn2": {"Vzz_1e21_V_per_m2": -0.26, "asymmetry": 0.0, "Vzz_axis": "along c (towards a neighbouring Se)", "isotope": "55Mn", "quadrupole_coupling_size_MHz": 2.04, "highest_NQR_line_MHz": 0.612}, "Rh": {"Vzz_1e21_V_per_m2": -2.64, "asymmetry": 0.74}, "Se1": {"Vzz_1e21_V_per_m2": -2.1, "asymmetry": 0.0}, "Se2": {"Vzz_1e21_V_per_m2": -10.6, "asymmetry": 0.22}}}, "ground_state": {"method": "r²SCAN", "program": "dft", "energy_above_hull_meV_per_atom": 30, "magnetic_order": "ferrimagnetic", "kind_of_order_is_decided_in_this_method": false}, "notes_on_the_results": {"notes": ["By Löwdin's projections, Mn1's d orbitals hold 5.36 electrons, and dxy + dx²−y² − (dxz + dyz)/2 − dz² is +0.03, with z along the axis of Vzz; Mn2's d orbitals hold 5.37 electrons, and dxy + dx²−y² − (dxz + dyz)/2 − dz² is −0.01, with z along the axis of Vzz. These counts move charge from anions to cations, so they compare only between sites with like neighbours, and to about 0.03 electron. A positive imbalance makes Vzz more positive, but uneven p orbitals, which aren't counted, often outweigh it.", "At Rh, Se1 and Se2, a coarser mesh of k-points may change the gradient by up to a quarter, or by 0.04 × 10²¹ V/m² where it is small.", "The gradients are those of the magnetic state, whose order, uneven filling of the orbitals or slight distortion can give a site a gradient or an asymmetry that the structure's symmetry forbids. Where it makes a site's atoms differ, the largest is given. Vzz runs from −0.26 to −0.11 at Mn2, from −2.10 to −1.87 at Se1 and from −10.6 to −6.5 at Se2. An NQR line leaves out the hyperfine field of that order, which would split it.", "The remaining notes are on the crystal's structure and ground state.", "The magnetic order is undecided, since most of the net moment is that of Mn spins, alone or in chains or layers, on which the other spins' couplings largely cancel, and no order was obtained that differs only in that these alternate."]}, "run_times": {"this_property": ["r²SCAN single point with electric field gradients, 2 runs (14 atoms, spin-polarised): 49 s (7×7×7 k-mesh) and 2.1 min (9×9×9 k-mesh) on 16 vCPUs (AMD EPYC).", "r²SCAN single point (14 atoms, 7×7×7 k-mesh, spin-polarised): 97 s on 16 vCPUs (AMD EPYC).", "Together these used 73 vCPU-minutes."]}}